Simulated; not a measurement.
{"formula": "Zr3V2Ge3", "space_group": "P6_3/mcm", "property": "magnetic moments under pressure", "method": {"name": "r²SCAN, from cells of slightly less and more volume with the shape and atoms relaxed, at 0 K", "program": "dft", "known_error": "In our tests of r²SCAN on three strongly magnetic metals, the net moment's fall with pressure was within 12% of the measured one in two of them, but three times too small in YFe₂, and in 29 crystals whose d ln m/d ln V was 1 or more, another meta-GGA found no magnetic order in half, and typically differed by a factor of two in the rest."}, "caution": "The crystal's structure or ground state is in some doubt; see the notes after the results.", "values": {"log_moment_slope_with_log_volume": 2.12, "hydrostatic_bulk_modulus_GPa": 130}, "structure": {"cell": {"a": 7.799, "c": 5.305}, "sites": [["Zr", "6g", 0.2522, 0, 0.25], ["V", "4d", "1/3", "2/3", 0], ["Ge", "6g", 0.6037, 0, 0.25]], "relaxed_in": "r²SCAN", "starting_structure": "a guess, made by putting other elements into a known structure and scaling its cell"}, "ground_state": {"method": "r²SCAN", "program": "dft", "energy_above_hull_meV_per_atom": 39, "magnetic_order": "antiferromagnetic"}, "notes_on_the_results": {"notes": ["With 2% less and more volume (steps of 0.02 in ln V), and the shape and atoms relaxed, in the same magnetic order, the pressure changes by +2.70 and −2.48 GPa, which is a bulk modulus of 130 GPa. Each 1% of volume changes a by 0.30% and c by 0.39%.", "The integral of the spin density's size, which is 0.52 μB per atom, changes by −4.35% when squeezed and by +4.14% when stretched, so d ln m/d ln V is 2.12.", "The remaining notes are on the crystal's structure and ground state.", "Only some starts reach its moments, and DFT often gives such a metal moments that the real one lacks, so this one's may not be real."]}, "run_times": {"this_property": ["r²SCAN relaxation in a fixed cell, 5 runs (16 atoms, 490 k-points, spin-polarised): from 26 s (3 steps) to 64 s (2 steps) on 16 vCPUs, summing to 4.2 min."]}}